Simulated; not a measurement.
{"formula": "SrCa4P8", "space_group": "C2/m", "property": "electric field gradients and quadrupole couplings", "method": {"name": "r²SCAN", "program": "dft", "known_error": "In our tests on 74 crystals, 83 quadrupole couplings of various elements lay typically 10% from the measured ones, and within 25% four times in five, though small ones can be far off."}, "notes": ["The gradients are for atoms at rest. Vzz is the tensor's principal value of largest size. A coupling is the size of eQVzz/h, for the isotope's tabulated quadrupole moment Q (Stone, IAEA, INDC(NDS)-0833, 2021). A site's number counts its element's sites in the structure's order.", "The remaining notes are on the crystal's structure and ground state.", "The gap in r²SCAN is typically 20 to 30% too narrow, by our tests."], "values": {"sites": {"Sr": {"Vzz_1e21_V_per_m2": 8.13, "asymmetry": 0.26, "isotope": "87Sr", "quadrupole_coupling_size_MHz": 60.0, "highest_NQR_line_MHz": 9.94}, "Ca1": {"Vzz_1e21_V_per_m2": -2.53, "asymmetry": 0.17, "Vzz_axis": "towards a neighbouring P", "isotope": "43Ca", "quadrupole_coupling_size_MHz": 2.5, "highest_NQR_line_MHz": 0.533}, "Ca2": {"Vzz_1e21_V_per_m2": 0.26, "asymmetry": 0.06, "Vzz_axis": "at 76° to its shortest bond (to P)", "isotope": "43Ca", "quadrupole_coupling_size_MHz": 0.255, "highest_NQR_line_MHz": 0.055}, "P1": {"Vzz_1e21_V_per_m2": 10.8, "asymmetry": 0.12}, "P2": {"Vzz_1e21_V_per_m2": 1.44, "asymmetry": 0.3}, "P3": {"Vzz_1e21_V_per_m2": 11.7, "asymmetry": 0.18}}}, "structure": {"cell": {"a": 6.993, "b": 11.929, "c": 7.545, "beta": 107.18}, "sites": [["Sr", "2a", 0, 0, 0], ["Ca", "4g", 0, 0.3262, 0], ["Ca", "4h", 0, 0.1645, 0.5], ["P", "4i", 0.2805, 0, 0.7425], ["P", "4i", 0.4486, 0, 0.3386], ["P", "8j", 0.2221, 0.3453, 0.7332]], "relaxed_in": "r²SCAN", "starting_structure": "a calculated one, made by putting other elements into a structure from the Materials Project or the Crystallography Open Database and relaxing it with the learned potential PET-OMat"}, "ground_state": {"method": "r²SCAN", "program": "dft", "energy_above_hull_meV_per_atom": 7, "magnetic_order": "none"}, "run_times": {"this_property": ["r²SCAN single point with electric field gradients (13 atoms, 160 k-points): 6 s on 16 vCPUs (AMD EPYC)."]}}